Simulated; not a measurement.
{"formula": "V3W3B4", "space_group": "Amm2", "property": "relaxed structure and formation energy", "method": {"name": "r²SCAN", "program": "our DFT code", "known_error": "On alloys and other crystals with few anions or none in our tests, it missed measured formation enthalpies by 0.05 eV per atom and volumes by 1.5% on average. Its competing phases and elements may have used any of our builds. Put on one zero, their energies agreed within 0.13 meV per atom in nine of ten, but about one magnetic run in fifty ended in another state."}, "notes": ["A learned potential took the relaxation's first steps, and DFT finished it. No distortion of lower symmetry was looked for, except any that an order of spins or orbitals brings, so the crystal may be unstable against one.", "The values with spin–orbit coupling rest on a further run, with no atom moved. All the others leave it out. In our tests on six compounds, our DFT code and VASP differed by 0.01 eV per atom on average in the coupling's effect on the formation energy.", "The hull is built from a list of measured and predicted phases of these elements, in the same method. Most of those were relaxed by a learned potential and then loosely by DFT, which in a few left the potential's cell as it was.", "In our tests the cohesive energies of 22 transition metals missed by 0.4 eV per atom on average, and a compound carries its elements' errors in proportion.", "The states at the Fermi level are averaged over about 0.1 eV.", "A label such as V1 counts that element's sites, in the structure's order.", "The formation energy is relative to bcc V, bcc W and α-rhombohedral B.", "Our list of phases has no other structure of this formula, so none was compared."], "structure": {"cell": {"a": 3.106, "b": 8.228, "c": 8.271}, "sites": [["V", "2a", 0, 0, 0], ["V", "4e", 0.5, 0.247, 0.0721], ["W", "2a", 0, 0, 0.6457], ["W", "4d", 0, 0.1789, 0.3222], ["B", "2b", 0.5, 0, 0.2052], ["B", "2b", 0.5, 0, 0.4364], ["B", "4e", 0.5, 0.1108, 0.8265]], "relaxed_in": "r²SCAN", "before_relaxation": {"source": "a calculated one from the Alexandria database", "space_group": "Amm2", "cell": {"a": 3.122, "b": 8.268, "c": 8.319}, "sites": [["V", "2a", 0, 0, 0], ["V", "4e", 0.5, 0.2467, 0.0722], ["W", "2a", 0, 0, 0.6468], ["W", "4d", 0, 0.179, 0.3225], ["B", "2b", 0.5, 0, 0.2054], ["B", "2b", 0.5, 0, 0.4372], ["B", "4e", 0.5, 0.1109, 0.827]]}}, "values": {"formation_energy_eV_per_atom": -0.644, "energy_above_hull_meV_per_atom": 6, "cohesive_energy_eV_per_atom": 6.91, "band_gap_eV": 0.0, "states_at_fermi_level_per_eV_per_atom": 0.46, "unenhanced_sommerfeld_coefficient_mJ_per_K2_per_mol_of_atoms": 1.09, "density_g_per_cm3": 11.75, "volume_Å3_per_atom": 10.57, "magnetic_order": "none", "formation_energy_with_spin_orbit_eV_per_atom": -0.63, "band_gap_with_spin_orbit_eV": 0.0, "states_at_fermi_level_with_spin_orbit_per_eV_per_atom": 0.46, "dimensions_of_bonding": 3, "is_polar": true, "nearest_neighbours_Å": {"B–B": 1.82, "V–B": 2.3, "W–B": 2.33}, "neighbours": {"V1": "6 B at 2.30 Å, 6 V (4 at 2.63 and 2 at 3.11 Å) and 5 W (1 at 2.93, 2 at 3.02 and 2 at 3.04 Å)", "V2": "4 B at 2.31 to 2.41 Å, 4 V (2 at 2.63 and 2 at 3.11 Å) and 6 W (2 at 2.65, 2 at 2.66 and 2 at 2.67 Å)", "W1": "6 B (2 at 2.33 and 4 at 2.34 Å), 5 V (4 at 2.67 and 1 at 2.93 Å) and 6 W (2 at 3.02, 2 at 3.05 and 2 at 3.11 Å)", "W2": "6 B (2 at 2.33, 2 at 2.34 and 2 at 2.35 Å), 6 V (4 at 2.65 to 2.66 and 2 at 3.02 to 3.04 Å) and 5 W at 2.94 to 3.11 Å", "B1 and B3": "1 B at 1.82 to 1.91 Å, 4 V at 2.30 to 2.41 Å and 4 W at 2.33 to 2.35 Å", "B2": "1 B at 1.91 Å, 6 W (2 at 2.33 and 4 at 2.34 Å) and 2 V at 2.37 Å"}, "lowest_mixture_of_other_formulas": [{"formula": "V5W3B8", "space_group": "Amm2", "share_of_atoms": 0.533, "formation_energy_eV_per_atom": -0.761, "structure_is_from": "our own calculations"}, {"formula": "VB", "space_group": "Cmcm", "share_of_atoms": 0.267, "formation_energy_eV_per_atom": -0.917, "structure_is_from": "the Materials Project"}, {"formula": "W", "share_of_atoms": 0.2}], "energy_above_that_mixture_meV_per_atom": 6}, "notes_on_the_results": {"notes": ["The relaxed crystal is itself among the listed phases, one from Alexandria.", "No lower state came from starting with parallel or opposed spins."]}, "run_times": {"relaxation_and_ground_state": ["The learned potential PET-OMat, first guess at the structure, which DFT may not use (10 atoms): 9 s on 4 vCPUs (Intel Xeon).", "Our DFT code, r²SCAN single point, 7 runs (10 atoms): from 9 s (80 k-points, spin-polarised) to 23 s (288 k-points, spin-polarised, light settings) on 4 vCPUs (AMD EPYC), summing to 1.9 min.", "Our DFT code, r²SCAN single point, 5 runs (spin-polarised, light settings): from 10 s (10 atoms, 288 k-points) to 16 s (20 atoms, 144 k-points) on 16 vCPUs (AMD EPYC), summing to 70 s.", "Our DFT code, r²SCAN relaxation, 2 runs (10 atoms): 12 s (350 k-points, 5 steps) and 17 s (800 k-points, 4 steps) on 16 vCPUs (AMD EPYC).", "Our DFT code, r²SCAN single point with band energies (10 atoms, 400 k-points, bands at 347 k-points): 13 s on 16 vCPUs (AMD EPYC).", "Our DFT code, r²SCAN single point with density of states (10 atoms, 216 k-points, 1,728-point k-mesh for the density of states): 6 s on 16 vCPUs (AMD EPYC).", "Our DFT code, r²SCAN+SOC single point with density of states (10 atoms, 216 k-points, 1,728-point k-mesh for the density of states): 22 s on 16 vCPUs (AMD EPYC).", "Together these used 45 vCPU-minutes."]}}